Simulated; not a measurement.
{"formula": "Sr3Ga2P4", "space_group": "C2/c", "property": "electronic permittivity and Born charges", "method": {"name": "HSE06 perturbation theory, with the ions held, on the structure from r²SCAN", "program": "dft", "known_error": "In our tests of HSE06 on 19 crystals without moments, the electronic permittivity was typically 2% from the measured one, and at worst 35% too low."}, "notes": ["Those differ slightly, which adds to the error of any difference between the runs, and can by itself fail a check.", "The indices and the reflectance, at normal incidence, hold well below the gap and above the vibrations, and the polarisability is by Clausius and Mossotti's relation. A single permittivity is a mean over directions, and the single index and the reflectance follow from the mean electronic permittivity. The principal indices are listed lowest first, and the birefringence is their spread.", "Tensors have x along a and y in the plane of a and b, and a Born tensor is that of the atom at its site's listed position, with a row for each direction of the field. An element's sites are numbered in the structure's order.", "The structure's stability wasn't tested in HSE06.", "The remaining notes are on the crystal's structure and ground state.", "The gap in r²SCAN is typically 20 to 30% too narrow, by our tests."], "caution": "Some of these results are doubtful; see the notes after them.", "structure": {"cell": {"a": 13.201, "b": 10.219, "c": 6.661, "beta": 90.41}, "sites": [["Sr", "4e", 0, 0.1003, 0.25], ["Sr", "8f", 0.1235, 0.3712, 0.5393], ["Ga", "8f", 0.2037, 0.1205, 0.9174], ["P", "8f", 0.1194, 0.3231, 0.0224], ["P", "8f", 0.1581, 0.0817, 0.5757]], "relaxed_in": "r²SCAN", "starting_structure": "a calculated one from the Materials Project"}, "values": {"electronic_permittivity": 7.86, "refractive_index": 2.8, "principal_refractive_indices": [2.703, 2.814, 2.888], "birefringence": 0.186, "reflectance_below_the_gap": 0.225, "electronic_polarisability_Å3_per_formula_unit": 37.3, "electronic_permittivity_tensor": [[7.37, 0, 0.19], [0, 8.34, 0], [0.19, 0, 7.86]], "born_charges_e": [{"site": "Sr1", "mean": 2.4, "tensor": [[3.2, 0, -0.18], [0, 1.77, 0], [0.44, 0, 2.24]]}, {"site": "Sr2", "mean": 2.55, "tensor": [[2.44, 0.31, -0.03], [0.34, 2.93, -0.13], [-0.13, -0.26, 2.27]]}, {"site": "Ga", "mean": 2.27, "tensor": [[1.78, 0.2, 0.22], [0.59, 2.77, 0.49], [0.19, -0.2, 2.27]]}, {"site": "P1", "mean": -3.07, "tensor": [[-3.31, 0.13, 0.13], [-0.09, -3.38, -0.29], [0.08, -0.22, -2.52]]}, {"site": "P2", "mean": -2.95, "tensor": [[-2.51, 0.07, -0.24], [-0.08, -3.2, -0.22], [-0.36, -0.24, -3.14]]}]}, "ground_state": {"method": "r²SCAN", "program": "dft", "energy_above_hull_meV_per_atom": 0, "magnetic_order": "none"}, "notes_on_the_results": {"notes": ["The field's k-mesh was a little too coarse. So HSE06's response is corrected by two thirds of the change that r²SCAN shows from that mesh to a converged one, since HSE06's electronic permittivity changed by about that share in our tests. Uncorrected, the mean electronic permittivity is 7.80.", "Where the gap without exact exchange is narrow or closed, as it is here, HSE06's electronic permittivity can be far off.", "The remaining notes are on the crystal's structure and ground state.", "Learned potentials relaxed some other structures of this formula and put them higher, and DFT didn't calculate them, so one may still be lower."]}, "run_times": {"this_property": ["HSE06 single point (18 atoms, 12 k-points): 21 s on 16 vCPUs (AMD EPYC).", "HSE06 DFPT permittivity and Born charges with their ground state, 2 runs (18 atoms): 13 min (12 k-points) and 71 min (50 k-points) on 32 vCPUs (AMD EPYC).", "r²SCAN DFPT permittivity and Born charges with their ground state, 2 runs (18 atoms): 1.8 min (12 k-points) and 2.8 min (50 k-points) on 16 vCPUs (AMD EPYC).", "r²SCAN DFPT permittivity and Born charges with their ground state (18 atoms, 32 k-points, further k-points of its own for the field's response): 2.0 min on 16 vCPUs (AMD EPYC).", "Together these used 47 vCPU-hours."]}}